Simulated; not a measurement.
{"formula": "Ca3PdAs2", "space_group": "Pnma", "property": "effective masses", "method": {"name": "r²SCAN without spin–orbit coupling or phonons, as the bare bands' conductivity masses, averaged over each edge's carriers at 300 K", "program": "The DFT code and BoltzTraP2 26.3.1"}, "notes": ["A carrier's mass is the harmonic mean over directions.", "The distance to the next band is the least at one k-point, among the states within 0.1 eV of the edge.", "Coordinates of k are in the reciprocal axes of the conventional cell."], "caution": "Some of these results are doubtful; see the notes after them.", "structure": {"cell": {"a": 11.633, "b": 4.336, "c": 11.465}, "sites": [["Ca", "4c", 0.053, 0.25, 0.1243], ["Ca", "4c", 0.2175, 0.25, 0.8072], ["Ca", "4c", 0.3796, 0.25, 0.0531], ["Pd", "4c", 0.1282, 0.25, 0.3681], ["As", "4c", 0.311, 0.25, 0.4963], ["As", "4c", 0.4887, 0.25, 0.8104]], "relaxed_in": "r²SCAN", "starting_structure": "a calculated one from the Alexandria database"}, "values": {"electron_mass_mₑ": 0.81, "electron_masses_by_direction_mₑ": {"along b": 0.65, "along c": 0.67, "along a": 1.5}, "electron_density_of_states_mass_mₑ": 1.3, "effective_density_of_conduction_states_at_300_K_per_cm3": 3.8e+19, "conduction_bottom_at": "near k = (0.38, 0, 0)", "distance_to_the_next_conduction_band_eV": 0.0, "hole_mass_mₑ": 0.49, "hole_masses_by_direction_mₑ": {"along b": 0.18, "along a": 2.7, "along c": 11}, "hole_density_of_states_mass_mₑ": 2.0, "effective_density_of_valence_states_at_300_K_per_cm3": 6.8e+19, "valence_top_at": "near k = (0, 0, 0.25)", "distance_to_the_next_valence_band_eV": 0.0}, "ground_state": {"method": "r²SCAN", "program": "dft", "energy_above_hull_meV_per_atom": 0, "magnetic_order": "none"}, "notes_on_the_results": {"notes": ["HSE06 puts the conduction bottom near k = (0, 0, 0.14), so the electrons' masses may differ from these.", "HSE06 puts the valence top near k = (0, 0, 0.14), so the holes' masses may differ from these.", "The gap of these bands, 0.40 eV, is well under HSE06's with spin–orbit coupling, 0.68, so a light band's mass is probably too light.", "The remaining notes are on the crystal's structure and ground state.", "In r²SCAN, a gap as narrow as this crystal's is often half the real one, or less."], "on_the_method": {"known_error": "These bands' gap is far from HSE06's, which our tests don't cover, and a light band's mass can then be off by a factor of two or more."}}, "run_times": {"this_property": ["r²SCAN single point with band energies, 6 runs (24 atoms, 40 k-points): from 14 s (bands at 24 k-points) to 95 s (bands at 320 k-points) on 16 vCPUs, summing to 5.0 min.", "r²SCAN single point with band energies (24 atoms, 40 k-points, bands at 1 k-point): 46 s on 4 vCPUs (Intel Xeon).", "BoltzTraP2, band interpolation and Boltzmann transport (24 atoms, 8 bands, 634 irreducible k-points): 8 s on 4 vCPUs (Intel Xeon).", "Together these used 83 vCPU-minutes."]}}